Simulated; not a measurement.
{"step": "cyclo[CCHCHCHCHCH]* + O* → cyclo[CCCHCHCHCH]* + OH*", "face": "Ir(100)", "about": "Part of a network of reactions for the thermal atomic layer deposition of Ir on itself. The slab was cut from the crystal at rev-vdW-DF2's lattice (a = 3.859 Å), and is 7.7 Å thick, with its lowest 60% of atoms held. In rev-vdW-DF2 its surface energy is 22% above that of the lowest face that was tried, (111). In rev-vdW-DF2's tests of this slab with Cl, CO and an adatom, a finer k-mesh than the energies' moved an energy of adsorption by up to 0.009 eV (0.5%), a wider cell (where the site was the same) by 0.02 eV (0.9%), and more held layers by 0.06 eV (3.3%), where the percentages are of those energies' mean size. This face is as it was cut. A real clean Ir(100) takes on a denser, nearly hexagonal top layer, which many adsorbates undo, and which wasn't calculated.", "method": "Plane-wave PAW DFT in our DFT code. rev-vdW-DF2 made the structures and vibrations, from starts that learned potentials proposed, and r²SCAN+rVV10, optB88-vdW and RPBE are single points on those structures. optB88-vdW is close kin to rev-vdW-DF2, so their agreement shows little, and RPBE has no dispersion, so it binds large fragments too weakly. A star marks what is adsorbed. Each fragment is alone in its cell on a clean face, where a film that grows is crowded and rough. Energies are electronic, with no zero-point energy unless they say so. The slab is Ir80, with its lowest 48 atoms held, in a cell of 1.19 nm² by 25 Å, with a dipole correction. Its k-mesh is 2×2 shifted for structures and 3×3 shifted for energies, which are extrapolated from a Gaussian smearing of 0.2 eV. Each energy had a search for lower electronic states. rev-vdW-DF2's also tested for a magnet, and the other methods have spin only where it found one. Wavenumbers are with the slab held still, so by the reduced mass the stretch of a bond to one of its atoms is too low, by up to about half where that atom is much the lighter. Reactants and products are each at their lowest found, and apart, from runs that aren't among those timed here. Atoms count as bonded within 1.22 times the sum of their covalent radii plus 0.1 Å, and hollows of different stacking aren't told apart.", "search": "The learned potential PET-MAD began 18 scans and 40 guesses with the bonds half made, and refined the lowest, which it also tried at 24 other places. Another learned potential climbed from 32 copies of the lowest tops. DFT tried 1 of the lowest paths, and a lower one may exist. Moves between sites and conformers are taken to be faster than the step. One calculator jumped between all these structures, which is the likely cause of any warning on its trajectory's energy.", "known_errors": ["Against 15 barriers of small molecules on Ru, Rh, Ir and NiAl, derived from measurements (three are those of functionals that match molecular beams, one of them RPBE), the mean absolute error was 0.41 eV (46% of the mean size) in rev-vdW-DF2, 0.50 (55%) in r²SCAN+rVV10, 0.35 (39%) in optB88-vdW and 0.16 (18%) in RPBE. On average rev-vdW-DF2 put the 7 from the gas 0.56 eV (77%) too low, the 5 splittings on the surface 0.29 eV (31%) too low and the 3 recombinations 0.28 eV (22%) too high. In rev-vdW-DF2, 29 differences between them of over 0.2 eV (0.87 on average) were 58% off, and 86% had the right sign. So rev-vdW-DF2 missed our pass mark (0.2 eV and 25%, with differences under 50% off and 85% right in sign). RPBE met it. Trends between faces are barely tested. No measured case had a halogen, a precursor or a large ligand, or was on Mo or a silicide.", "A random 162 steps were searched again on PET-MAD alone, about three times as hard and from another seed. In rev-vdW-DF2 its top was over 0.1 eV lower (about 14% of a typical barrier) in 24, and that much higher in 11. Only 10 of the lower ones were converged saddles that lead to the products, and those were at most 0.5 eV lower.", "As a test of the program alone, VASP made r²SCAN+rVV10 single points on the same structures for 1099 steps of smaller fragments without spin. Its barriers differed from our DFT code's by a mean 0.004 eV (0.6% of their mean size), and by at most 0.03."], "outcome": "The top is a saddle that was converged on DFT's forces, with a negative curvature along its mode. DFT relaxations from its two sides gave the structures before and after it. Those could stop at 0.05 eV/Å, so either may be a shelf and no true minimum.", "top_above_the_reactants_eV": {"rev-vdW-DF2": 0.79, "r²SCAN+rVV10": 0.81, "optB88-vdW": 0.84, "RPBE": 0.88, "range": "0.09 eV, 11% of their mean size (0.05 eV without RPBE)"}, "reaction_energy_eV": {"rev-vdW-DF2": -0.32, "r²SCAN+rVV10": -0.37, "optB88-vdW": -0.35, "RPBE": -0.5, "range": "0.18 eV, 47% of their mean size (0.05 eV without RPBE)", "signs": "agree"}, "rates": {"about": "By transition-state theory, at kT/h over the highest in free energy of the top and the two sides, with no tunnelling, diffusion or count of equivalent paths. Where two fragments meet, a constant is per site, and is to be multiplied by both coverages. The adsorbate's atoms vibrate harmonically on a rigid slab, with imaginary modes and those under 50 cm⁻¹ raised to that, which understates the entropy of what is loosely bound.", "°C": [200, 300, 400], "forward": {"rev-vdW-DF2_zero_point_change_to_the_top_eV": -0.14, "rev-vdW-DF2_prefactor_over_the_top_at_300_°C_per_s": "5.7e+12", "log10_rate_constant_per_s": {"rev-vdW-DF2": [5.7, 7.0, 7.9], "r²SCAN+rVV10": [5.5, 6.8, 7.8], "optB88-vdW": [5.3, 6.6, 7.6], "RPBE": [4.8, 6.2, 7.2], "range": [0.9, 0.8, 0.7], "range_without_RPBE": [0.4, 0.4, 0.3]}}, "backward": {"rev-vdW-DF2_zero_point_change_to_the_top_eV": -0.16, "rev-vdW-DF2_prefactor_over_the_top_at_300_°C_per_s": "2.7e+12", "log10_rate_constant_per_s": {"rev-vdW-DF2": [2.3, 4.1, 5.3], "r²SCAN+rVV10": [1.5, 3.4, 4.8], "optB88-vdW": [1.5, 3.4, 4.7], "RPBE": [-0.6, 1.7, 3.3], "range": [2.9, 2.4, 2.0], "range_without_RPBE": [0.8, 0.7, 0.6]}}}, "in_rev-vdW-DF2": {"apart": {"cyclo[CCHCHCHCHCH]*": "C to 2 Ir; C to 1 Ir (×5)", "O*": "O to 2 Ir", "cyclo[CCCHCHCHCH]*": "C to 2 Ir (×2); C to 1 Ir (×2)", "OH*": "O to 2 Ir"}, "along_the_path": {"before": {"eV_against_the_top_on_the_structures_mesh": -0.81, "parting_C2–H3_Å": 1.09, "forming_H3–O12_Å": 2.16, "bonded": "C to 2 Ir; C to 1 Ir (×5); O to 2 Ir"}, "top": {"eV_against_the_top_on_the_structures_mesh": 0.0, "parting_C2–H3_Å": 1.51, "forming_H3–O12_Å": 1.13, "bonded": "C to 1 Ir (×6); O to 2 Ir"}, "after": {"eV_against_the_top_on_the_structures_mesh": -0.05, "parting_C2–H3_Å": 1.87, "forming_H3–O12_Å": 1.01, "bonded": "C to 1 Ir (×6); O to 2 Ir"}}, "at_the_top": {"bonds_to_the_slab_Å": {"C1–Ir(s)": [1.96], "C2–Ir(s)": [2.13], "C4–Ir(s)": [2.21], "C6–Ir(s)": [2.21], "C8–Ir(s)": [2.29], "C10–Ir(s)": [2.16], "O12–Ir(s)": [2.05, 2.05]}, "own_bonds_Å": {"C1–C2": 1.39, "C2–C4": 1.43, "C4–C6": 1.48, "C6–C8": 1.44, "C1–C10": 1.47, "C8–C10": 1.47}, "bader_charge_e": -0.83, "bader_charges_e": {"C1": -0.16, "C2": -0.25, "C4": -0.06, "C6": -0.07, "C8": -0.08, "C10": -0.08, "O12": -0.9}, "work_function_eV": {"clean": 5.81, "with_it": 5.03}, "d_band_centre_of_the_bonded_atoms_when_clean_eV": -2.02, "largest_move_of_a_slab_atom_Å": 0.19, "wavenumbers_cm-1": "756i 104 168 189 321 341 357 412 427 479 497 525 576 652 667 780 815 845 879 895 944 961 975 1090 1117 1183 1240 1287 1321 1331 1350 1398 3022 3052 3068 3076", "structure_Å": "C1 0.00 0.00 1.73; C2 -0.73 1.15 2.01; H3 -2.21 0.88 1.93; C4 -0.04 2.39 2.24; H5 -0.54 3.24 2.72; C6 1.43 2.36 2.24; H7 1.95 3.22 2.68; C8 2.13 1.11 2.21; H9 3.16 1.07 2.59; C10 1.43 -0.17 2.04; H11 1.74 -1.02 2.66; O12 -3.26 0.70 1.54; Ir(s) -0.64 -0.79 0.05; Ir(s) -0.68 2.17 0.14; Ir(s) 2.12 2.13 0.16; Ir(s) 2.08 -0.69 0.05; Ir(s) -3.39 -0.74 0.09; Ir(s) -3.42 2.12 0.07"}}, "run_times": ["a search for a fragment's poses with the learned potential PET-MAD (91 atoms): 811 s on 16 vCPUs (AMD EPYC).", "a search for a step's saddles with the learned potential PET-MAD (92 atoms): 1,683 s on 16 vCPUs (AMD EPYC).", "rev-vdW-DF2 search for a saddle and its ends in our DFT code, with the learned potential PET-MAD choosing the steps (92 atoms): 685 s on 16 vCPUs (Intel Xeon).", "rev-vdW-DF2 relaxation of a slab in our DFT code (80 atoms): 58 s on 16 vCPUs (Intel Xeon).", "rev-vdW-DF2 single point on a slab in our DFT code, with a search for lower electronic states, 3 runs (80 to 92 atoms): 29 to 641 s each on 16 vCPUs (AMD EPYC).", "r²SCAN+rVV10 single point on a slab in our DFT code, with a search for lower electronic states, 2 runs (80 to 92 atoms): 193 to 299 s each on 16 vCPUs (AMD EPYC).", "optB88-vdW single point on a slab in our DFT code, with a search for lower electronic states, 2 runs (80 to 92 atoms): 49 to 104 s each on 16 vCPUs (AMD EPYC).", "RPBE single point on a slab in our DFT code, with a search for lower electronic states, 2 runs (80 to 92 atoms): 56 to 80 s each on 16 vCPUs (AMD EPYC, Intel Xeon).", "searches for saddles and their ends with a learned potential, and not DFT (92 atoms): 16 s on one shared H100.", "rev-vdW-DF2 force constants of an adsorbate by finite differences in our DFT code, 2 runs (92 atoms): 1,149 to 1,167 s each on 16 vCPUs (AMD EPYC)."]}